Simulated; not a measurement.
{"formula": "LiZnAsO4·H2O", "space_group": "Pna2_1", "property": "a calculation that gave no result", "of": {"calculation": "Bader's analysis"}, "method": {"name": "Bader's analysis, for the crystal as relaxed in r²SCAN", "program": "dft"}, "notes": ["The remaining notes are on the crystal's structure and ground state.", "The gap in r²SCAN is typically 20 to 30% too narrow, by our tests."], "structure": {"cell": {"a": 11.032, "b": 8.221, "c": 5.098}, "sites": [["Li", "4a", 0.1827, 0.1737, 0], ["Zn", "4a", 0.1222, 0.3685, 0.499], ["H", "4a", 0.0167, 0.9609, 0.3431], ["H", "4a", 0.035, 0.8312, 0.5677], ["As", "4a", 0.1674, 0.5828, 0.9945], ["O", "4a", 0.0182, 0.0838, 1.0028], ["O", "4a", 0.0418, 0.6842, 0.9034], ["O", "4a", 0.1639, 0.3923, 0.867], ["O", "4a", 0.183, 0.5665, 0.3239], ["O", "4a", 0.2115, 0.1803, 0.3694]], "relaxed_in": "r²SCAN", "starting_structure": "a measured one from the Crystallography Open Database"}, "ground_state": {"method": "r²SCAN", "program": "dft", "energy_above_hull_meV_per_atom": 15, "magnetic_order": "none"}, "notes_on_the_results": {"notes": ["The DFT code has no result, since this run didn't finish."]}, "run_times": {"this_calculation": ["r²SCAN single point with Bader charges, stopped by an error, 3 runs (40 atoms, 96 k-points): 5.7 to 9.1 min each on 16 vCPUs (AMD EPYC), summing to 21 min."]}}